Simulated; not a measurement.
{"formula": "AgMgGaSe3", "space_group": "Cm", "property": "point defect", "of": {"defect": "Sr on Ag's site"}, "method": {"name": "HSE06 supercell at one k-point, with the atoms held where r²SCAN+rVV10 left them after a search in PBEsol, and corrected for its size", "program": "VASP 6.6.1, with our DFT code for the band gap and the permittivities, and pydefect 0.10.1 for the correction", "known_error": "Twenty donors' levels were 0.13 eV from measured ones on average, but the eight deeper than 0.1 eV were 0.3 off and the worst 1.2."}, "notes": ["Charges from +1 to −1 were calculated, in a supercell of 48 atoms whose images lie 10.1 Å apart. There, at one mean-value k-point, away from Γ, VASP relaxed twelve defect structures with PBEsol, and then, with r²SCAN+rVV10, the best at each charge that the defect held. A relaxation stops, often at its first step in the second functional, once it is predicted to gain under 4 meV more in the first or 8 meV in the second, and that gain is counted. One that runs out of steps may have up to 50 meV left. The size correction (after Kumagai and Oba) uses a static permittivity of 8.3 to 9.9 by axis.", "Only the nearest neighbours are listed, so longer bonds may be left out.", "A shallow level's depth isn't the hybrid's own, since the model takes its mass and permittivity from the study in r²SCAN.", "The remaining notes are on the crystal's structure and ground state.", "r²SCAN+rVV10 puts Cu's and Ag's filled d levels too high, so such a compound's gap is typically 0.6 to 1.1 eV too narrow, and can close."], "caution": "Some of these results are doubtful; see the notes after them.", "values": {"host_band_gap_eV": 1.3, "stable_charges": [1, 0], "transition_levels": [{"charges": "+1/0", "above_valence_band_eV": 1.27, "below_conduction_band_eV": 0.03, "kind": "shallow donor"}]}, "structure": {"cell": {"a": 13.7, "b": 4.051, "c": 6.013, "beta": 115.65}, "sites": [["Ag", "2a", 0, 0, 0], ["Mg", "2a", 0.3271, 0, 0.3167], ["Ga", "2a", 0.6588, 0, 0.6695], ["Se", "2a", 0.1665, 0, 0.4377], ["Se", "2a", 0.4977, 0, 0.7179], ["Se", "2a", 0.8182, 0, 0.0538]], "relaxed_in": "r²SCAN+rVV10", "starting_structure": "a calculated one, made by putting other elements into a structure from the Materials Project or the Crystallography Open Database and relaxing it with the learned potential PET-OMat"}, "ground_state": {"method": "r²SCAN+rVV10", "program": "our DFT code", "energy_above_hull_meV_per_atom": 37, "magnetic_order": "none"}, "notes_on_the_results": {"notes": ["VASP then ran HSE06 on two of the defect's structures and on the perfect cell, with the atoms held. Those are the states that were stable in r²SCAN or might become so, and the hybrid hasn't tested any other charge. The valence-band top is the perfect cell's highest level, moved by r²SCAN's step from its k-point to the true top, and the gap of 1.3 eV is HSE06's by our DFT code.", "As the Fermi level rises through the gap, the defect's charge goes from +1 to 0. (+1/0) is shallow: no deeper state of its electron was found, and a hydrogen-like model with a calculated band mass of 0.16 free-electron masses binds it by roughly 0.028 eV. No negative state was found to be stable in the gap.", "Counting from the valence-band top, the study from r²SCAN+rVV10's energies, in the same gap, has (+1/0) shallow, about 0.028 eV from the conduction-band bottom by a hydrogen-like model.", "At a charge of +1, it has 4 Se at 2.88 to 2.92 Å, where Ag had 4 Se at 2.64 Å.", "At a charge of −1 at least one starting structure didn't settle, or rearranged the whole cell, and is left out."]}, "run_times": {"this_property": ["Our DFT code, r²SCAN single point, 2 runs (6 atoms): 11 s (64 k-points) and 38 s (243 k-points) on 4 vCPUs (Intel Xeon).", "Our DFT code, r²SCAN single point with band energies, 3 runs (6 atoms): from 9 s (135 k-points, bands at 4 k-points) to 66 s (144 k-points, bands at 283 k-points) on 4 vCPUs, summing to 85 s.", "Our DFT code, HSE06 single point with band energies (6 atoms, 135 k-points, bands at 2 k-points): 62 s on 16 vCPUs (AMD EPYC).", "Our DFT code, r²SCAN DFPT Γ-point phonons, permittivity and Born charges with their ground state (6 atoms, 144 k-points, further k-points of its own for the field's response): 1.7 min on 4 vCPUs (AMD EPYC 9R45).", "pydefect, finite-size charge corrections, 19 runs: 2 to 3 s each on 4 vCPUs, summing to 49 s.", "Its runs, timed or not, include those on the perfect crystal, and the semilocal search for the defect's structures."]}}